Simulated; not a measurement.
{"formula": "Nb6AlSn", "space_group": "Amm2", "property": "optical response and colour of a metal", "method": {"name": "r²SCAN", "program": "dft", "known_error": "In our tests on 21 metals, its reflectance near 633 nm missed the measured one by 4 percentage points in the median, but by 19 to 28 in copper, TiN and AuAl₂, and in an earlier test by 38 in VN."}, "notes": ["The spectrum is that of independent particles, without local fields or spin–orbit coupling. The free electrons' damping isn't calculated, but taken as 0.1 eV. The transitions between bands are smeared by 0.1 eV, and their lifetimes, which would smooth peaks and dips, are left out.", "A reflectance is a flat surface's at normal incidence, and the colour is that of its mirror reflection in daylight. They and ε are means over polarisations. The film is free-standing and has that mean ε, and the sunlight is AM1.5G. The sphere is far smaller than the wavelength, and a value for a range is a mean over photon energy. The dip is the lowest clear local minimum from 390 to 750 nm, and its place is only rough.", "The lowest plasmon is taken as the first energy at which ε₁ rises through zero with an ε₂ under 2, or under 5 if that zero is sharp. The strongest peak of energy loss can lie far higher. Over 8 eV ε₁ often grazes zero, so the plasmon can be many eV wide, and another zero could have counted. Its energy hasn't been tested against measurement."], "structure": {"cell": {"a": 4.77, "b": 6.268, "c": 9.702}, "sites": [["Nb", "2a", 0, 0, 0], ["Nb", "2b", 0.5, 0, 0.265], ["Nb", "4d", 0, 0.2447, 0.2394], ["Nb", "4e", 0.5, 0.2387, 0.5269], ["Al", "2a", 0, 0, 0.4806], ["Sn", "2b", 0.5, 0, 0.7876]], "relaxed_in": "r²SCAN", "starting_structure": "a calculated one from the Alexandria database"}, "values": {"unscreened_plasma_energy_of_free_electrons_eV": 2.88, "least_unscreened_plasma_energy_over_polarisations_eV": 2.28, "polarisation_of_plasmon_and_onset": "along a", "lowest_plasmon_eV": 19.65, "interband_onset_eV": null, "reflectance_percent": {"450 nm": 52, "550 nm": 55, "633 nm": 58, "650 nm": 58}, "permittivity_at_633_nm": {"ε1": -0.02, "ε2": 26}, "dip_in_reflectance": {"wavelength_nm": 470, "reflectance_percent": 51}, "interband_ε2": {"0.5 eV": 68, "0.75 eV": 69, "1 eV": 53, "1.25 eV": 40, "1.5 eV": 37, "2 eV": 25, "3 eV": 21, "5 eV": 11}, "plasmonic_quality_−ε1/ε2_at_633_nm": 0.0, "colour_CIELAB": {"L*": 79, "a*": 1, "b*": 3, "C*": 3}, "sunlight_absorbed_by_an_opaque_piece_percent": 40, "daylight_through_a_10_nm_film_percent": 19, "width_of_hyperbolic_range_eV": 0.0, "absorption_of_a_small_sphere_in_water_um2_per_um3": {"400 to 700 nm": 11, "700 to 1350 nm": 3.7}, "mean_interband_ε2_from_800_to_2500_nm": 53}, "ground_state": {"method": "r²SCAN", "program": "dft", "energy_above_hull_meV_per_atom": 41, "magnetic_order": "none"}, "notes_on_the_results": {"notes": ["The free electrons' plasma energy is 2.88 eV (3.4 along a, 2.8 along b and 2.3 along c). The plasmon is given for light polarised along a, where the crystal conducts best. That polarisation's ε₁ first rises through zero at 0.53 eV, but with an ε₂ of 78 that is too damped to count as a plasmon. The lowest zero that is sharp, or has little loss, is the plasmon at 19.65 eV.", "For light polarised along a, the ε₂ of the transitions between bands is already over 1 at 0.3 eV, the lowest energy that is looked at, so no onset is given. A clear window, in which it stays under 1 just above the plasmon, is looked for only where the plasmon lies under 5 eV.", "At 633 nm, by axis, ε is −0.38 + 27i along a, −0.56 + 22i along b and 0.88 + 28i along c. Depending on the polarisation, it reflects 59% along a, 56% along b and 59% along c, a contrast of 3 points.", "The absorption of a small sphere of it in water has no strong, clear peak between 0.5 and 5 eV, but rises to 47 μm² per μm³ by 5 eV. The sphere's plasmon needs ε₁ near −3.5 and a small ε₂.", "From 0.72 eV to 2.04 eV, ε₁ is negative for one polarisation and positive for another, and that is the widest of several such stretches. But to count as hyperbolic it has to be larger in size than ε₂ in both, and no such range is 0.05 eV wide. Within that stretch it comes nearest at 0.88 eV, where ε is −5.3 + 56i along a, 9.3 + 65i along b and 14 + 65i along c.", "The remaining notes are on the crystal's structure and ground state.", "Another structure of this formula, one from the Materials Project in space group Pm-3, lies 18 meV per atom below the crystal."]}, "run_times": {"this_property": ["r²SCAN single point with independent-particle optics (8 atoms, 420 k-points, 210-point k-mesh for the optics, 122 bands, k·p interpolation between the k-points): 1.9 min on 4 vCPUs (Intel Xeon)."]}}